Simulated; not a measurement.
{"title": "The residual resistivity of amorphous Ti24W36N40", "composition, at.%": {"Ti": 24.3, "W": 35.7, "N": 40.0}, "series": ["The residual resistivity of amorphous Ti–W–N with Ti:W about 2:3", "The residual resistivity of amorphous Ti–W–N with about 40 at.% N"], "method": "The Kubo–Greenwood formula, summed by our own script on the levels and velocities of plane-wave PAW DFT in VASP 6.6.1, in r²SCAN, PBEsol and LDA, all on structures that PBEsol relaxed at 520 eV on 2×2×2 k-points. Each method has one self-consistent run on each cell, on 8 other inequivalent k-points, at 400 eV, with a Gaussian smearing of 0.1 eV and the PBE PAW datasets N, Ti_pv and W. The runs have no spin, and no moments were tried. A periodic cell conducts perfectly by itself, so each one's conductivity, as a mean over directions, was summed with an added scattering rate η of 0.1 to 0.5 eV (a Lorentzian's half width), and fitted to 1/(ρ + aη) + cη. The result is the cells' mean ρ, and the extrapolation is our own. The atoms are at rest, so it leaves out phonons, as well as grain boundaries, surfaces, spin–orbit coupling and localisation beyond the cell.", "structures found by": "Three glasses of 140 atoms in a cube were quenched on the learned potential PET-MAD-XS, which has no spin, with every mass set to 40 u. Each random packing was held at 4200 K for 4 ps, cooled to 1260 K at a fixed volume, in 20 ps, and then further at zero pressure. The learned potential PET-MAD relaxed its atoms, and PBEsol then relaxed those and its volume. That is a far faster quench than any real one, and a deposited film may be less dense, differently ordered, partly crystalline or of several phases.", "our tests": "We haven't tested the size of the glass's cell, or the speed of its quench.", "lab check": "This method missed its lab check on glasses. r²SCAN (or PBEsol, for one with moments) was off by a factor of 1.5 on average, where our limit for passing is 1.35, against the measured resistivities of 14 amorphous alloys of transition metals with Si, Al or N. It was too low for 12 of them, and sevenfold too low for the richest in Si. It also put two of Ti with Si in the wrong order, among three pairs that differ only in composition. All were of two elements, only one had N, and none had Cu, Ru, Rh, Ir, B, C, O or two transition metals.", "doubts": ["Some of these results are doubtful; see the notes after them."], "results": {"r²SCAN": {"the residual resistivity, in µΩ·cm": 241, "the same from each cell alone, µΩ·cm": [237, 246, 239], "the same from η of 0.2 to 0.6 eV, µΩ·cm": 239, "states at the Fermi level, per eV and atom": 0.41}, "PBEsol": {"the residual resistivity, in µΩ·cm": 225, "the same from each cell alone, µΩ·cm": [224, 227, 223], "the same from η of 0.2 to 0.6 eV, µΩ·cm": 223, "states at the Fermi level, per eV and atom": 0.45}, "LDA": {"the residual resistivity, in µΩ·cm": 222, "the same from each cell alone, µΩ·cm": [221, 224, 220], "the same from η of 0.2 to 0.6 eV, µΩ·cm": 220, "states at the Fermi level, per eV and atom": 0.46}}, "the methods' range, as % of their mean": 8, "each element's rough share of the states at the Fermi level within the atoms' spheres, in r²SCAN, %": {"Ti": 36, "W": 57, "N": 7}, "the relaxed cells, in PBEsol": {"density, g/cm³": 11.4, "shortest and typical distance from an atom of the first element to the nearest of the second, Å": {"Ti–Ti": [2.66, 2.84], "Ti–W": [2.57, 2.79], "Ti–N": [1.87, 1.98], "W–W": [2.47, 2.65], "W–N": [1.88, 2.05], "N–N": [2.43, 2.69]}}, "the first cell": {"vectors, Å": [[11.895, 0.0, 0.0], [0.0, 11.895, 0.0], [0.0, 0.0, 11.895]], "atoms, Å": [["N", 9.52, 5.97, 4.86], ["N", 7.36, 7.83, 2.6], ["N", 1.47, 0.04, 11.47], ["N", 11.38, 8.42, 3.8], ["N", 2.62, 4.08, 1.7], ["N", 11.39, 1.07, 6.06], ["N", 11.33, 4.3, 8.78], ["N", 1.27, 1.04, 8.88], ["N", 3.16, 6.83, 2.41], ["N", 8.76, 3.05, 2.96], ["N", 0.88, 6.81, 9.17], ["N", 0.92, 7.55, 1.19], ["N", 9.34, 11.85, 7.79], ["N", 3.56, 11.07, 6.41], ["N", 0.23, 6.29, 6.19], ["N", 9.06, 10.77, 0.39], ["N", 4.0, 11.65, 10.43], ["N", 4.14, 7.39, 5.92], ["N", 8.68, 3.59, 9.77], ["N", 0.47, 4.99, 0.49], ["N", 9.32, 5.43, 0.27], ["N", 10.17, 2.6, 0.38], ["N", 0.25, 3.01, 10.82], ["N", 10.11, 8.1, 7.11], ["N", 7.57, 2.49, 0.18], ["N", 7.32, 5.11, 1.96], ["N", 7.05, 7.63, 5.67], ["N", 0.33, 2.68, 3.61], ["N", 5.24, 4.42, 7.03], ["N", 6.58, 1.47, 3.08], ["N", 3.99, 1.61, 1.64], ["N", 0.92, 9.28, 7.25], ["N", 1.55, 5.07, 4.17], ["N", 5.39, 5.01, 3.93], ["N", 5.64, 7.07, 0.47], ["N", 8.17, 7.58, 10.91], ["N", 5.25, 0.57, 8.22], ["N", 5.74, 9.45, 11.3], ["N", 6.23, 7.63, 8.33], ["N", 7.58, 2.03, 7.0], ["N", 1.92, 7.97, 4.81], ["N", 2.94, 5.74, 7.65], ["N", 9.84, 3.43, 5.87], ["N", 7.86, 9.88, 8.46], ["N", 7.54, 0.11, 10.15], ["N", 11.23, 5.78, 2.89], ["N", 9.75, 7.98, 1.46], ["N", 7.49, 5.04, 6.35], ["N", 3.9, 9.03, 9.42], ["N", 6.81, 5.42, 10.23], ["N", 10.52, 0.69, 10.3], ["N", 5.19, 2.36, 11.36], ["N", 10.45, 9.56, 9.8], ["N", 10.88, 7.06, 10.82], ["N", 0.05, 10.85, 2.82], ["N", 8.74, 5.91, 8.28], ["Ti", 2.57, 11.85, 4.76], ["Ti", 10.92, 6.3, 0.89], ["Ti", 5.66, 6.09, 2.29], ["Ti", 7.17, 10.77, 11.86], ["Ti", 8.76, 5.67, 10.17], ["Ti", 3.4, 4.93, 3.29], ["Ti", 2.85, 9.23, 6.16], ["Ti", 9.33, 1.23, 6.12], ["Ti", 11.59, 9.02, 1.74], ["Ti", 1.1, 6.98, 3.19], ["Ti", 8.65, 6.74, 6.47], ["Ti", 8.56, 3.82, 7.73], ["Ti", 9.71, 8.69, 11.46], ["Ti", 9.11, 11.0, 9.6], ["Ti", 8.9, 1.08, 11.72], ["Ti", 6.96, 8.62, 9.87], ["Ti", 11.73, 8.2, 5.86], ["Ti", 2.37, 6.21, 5.71], ["Ti", 6.49, 5.53, 8.23], ["Ti", 2.31, 6.03, 0.75], ["Ti", 3.15, 1.17, 11.78], ["Ti", 8.69, 3.79, 1.06], ["Ti", 10.43, 2.82, 9.97], ["Ti", 0.62, 4.35, 2.38], ["Ti", 11.4, 5.04, 4.92], ["Ti", 7.2, 11.87, 7.77], ["Ti", 8.0, 6.8, 0.92], ["Ti", 10.95, 7.89, 8.95], ["Ti", 0.11, 5.32, 10.43], ["Ti", 5.76, 6.11, 5.62], ["Ti", 8.52, 4.28, 4.86], ["Ti", 9.92, 7.2, 3.37], ["Ti", 4.38, 10.51, 8.2], ["Ti", 6.07, 1.5, 1.08], ["W", 6.73, 1.41, 5.17], ["W", 0.11, 10.92, 6.19], ["W", 3.29, 3.73, 7.42], ["W", 11.83, 1.35, 0.12], ["W", 1.36, 9.67, 3.84], ["W", 4.15, 8.09, 11.18], ["W", 6.71, 9.14, 7.04], ["W", 2.67, 8.69, 1.36], ["W", 5.09, 5.57, 11.19], ["W", 2.82, 5.74, 9.71], ["W", 1.41, 1.52, 6.75], ["W", 5.78, 8.79, 1.46], ["W", 5.32, 10.88, 5.34], ["W", 1.61, 11.33, 1.55], ["W", 6.6, 3.56, 2.99], ["W", 2.45, 10.28, 10.68], ["W", 1.85, 3.57, 11.79], ["W", 2.09, 3.07, 4.86], ["W", 2.04, 8.44, 8.74], ["W", 6.76, 3.44, 10.44], ["W", 5.7, 0.77, 10.25], ["W", 4.46, 3.65, 0.91], ["W", 6.39, 11.32, 2.76], ["W", 3.9, 7.9, 3.94], ["W", 4.17, 1.18, 6.41], ["W", 10.36, 10.24, 4.18], ["W", 1.44, 11.0, 8.32], ["W", 7.98, 10.77, 4.95], ["W", 3.95, 3.37, 10.07], ["W", 4.01, 10.31, 3.12], ["W", 4.93, 3.56, 5.22], ["W", 6.45, 8.72, 4.14], ["W", 0.11, 0.66, 4.03], ["W", 5.85, 2.64, 7.94], ["W", 4.54, 10.87, 0.49], ["W", 4.48, 1.51, 3.59], ["W", 11.14, 0.7, 8.32], ["W", 0.92, 7.92, 11.06], ["W", 1.28, 3.03, 9.1], ["W", 0.9, 5.26, 7.71], ["W", 8.67, 0.73, 3.19], ["W", 3.28, 1.09, 8.9], ["W", 11.77, 10.67, 10.89], ["W", 8.47, 9.62, 2.18], ["W", 10.51, 11.48, 1.55], ["W", 4.27, 7.45, 7.92], ["W", 2.06, 1.93, 2.35], ["W", 9.49, 9.99, 6.87], ["W", 11.24, 3.07, 7.17], ["W", 10.62, 2.31, 2.36]]}, "notes_on_the_results": {"doubts": ["Its elements have begun to part, on the scale of the whole cell, so the value may depend on the cell's size."]}, "run_times": ["melting and quenching, on the learned potential PET-MAD-XS, 3 runs (140 atoms): 973 to 1,001 s each on 4 vCPUs (Intel Xeon).", "relaxations with the learned potential PET-MAD, and not DFT, 3 runs (140 atoms): 51 to 65 s each on 4 vCPUs (AMD EPYC).", "PBEsol relaxation, in VASP, 10 runs (140 atoms): 430 to 3,986 s each on 32 vCPUs (AMD EPYC, Intel Xeon).", "r²SCAN single point with optical matrix elements, in VASP, 3 runs (140 atoms): 873 to 1,518 s each on 32 vCPUs (AMD EPYC).", "PBEsol single point with optical matrix elements, in VASP, 3 runs (140 atoms): 772 to 1,776 s each on 32 vCPUs (AMD EPYC, Intel Xeon).", "LDA single point with optical matrix elements, in VASP, 3 runs (140 atoms): 693 to 1,153 s each on 32 vCPUs (AMD EPYC)."]}